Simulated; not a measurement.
{"formula": "K2BrF8", "space_group": "C2/m", "property": "band gap", "method": {"name": "HSE06, without phonons or spin–orbit coupling", "program": "dft", "known_error": "We have no test on such magnets, and in our tests on 44 magnetic insulators of 3d metals HSE06 missed the measured gap by 0.7 eV on average."}, "notes": ["Coordinates of k are in the reciprocal axes of the conventional cell.", "The remaining notes are on the crystal's structure and ground state.", "r²SCAN can choose the wrong magnetic order, or give one to a crystal that really has none."], "caution": "The crystal's structure or ground state is in some doubt; see the notes after the results.", "structure": {"cell": {"a": 10.998, "b": 8.02, "c": 4.905, "beta": 113.83}, "sites": [["K", "4i", 0.331, 0, 0.6949], ["Br", "2a", 0, 0, 0], ["F", "4i", 0.1073, 0, 0.7885], ["F", "4i", 0.4301, 0, 0.2947], ["F", "8j", 0.1116, 0.165, 0.2527]], "relaxed_in": "r²SCAN", "starting_structure": "a calculated one from the Alexandria database"}, "values": {"band_gap_eV": 3.92, "gap_type": "direct", "valence_top_at": "zone-boundary point k = (0, 0, 0.5)", "conduction_bottom_at": "zone-boundary point k = (0, 0, 0.5)", "least_direct_gap_eV": 3.92, "sizes_of_the_largest_moments_within_atomic_spheres_μB": {"F": 0.48}}, "ground_state": {"method": "r²SCAN", "program": "dft", "energy_above_hull_meV_per_atom": 36, "band_gap_eV": 2.36, "magnetic_order": "ferromagnetic", "kind_of_order_is_decided_in_this_method": false}, "notes_on_the_results": {"notes": ["Both edges belong to the minority spin.", "The remaining notes are on the crystal's structure and ground state.", "The magnetic order is undecided, since the lowest states are too close to rank with confidence."]}, "run_times": {"this_property": ["HSE06 single point with band energies (11 atoms, 36 k-points, bands at 5 k-points, spin-polarised): 26 s on 16 vCPUs (Intel Xeon)."]}}